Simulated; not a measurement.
{"formula": "Tl4CdI6", "space_group": "P4/mnc", "property": "relaxed structure and ground state", "method": {"name": "vdW-DF-cx", "program": "VASP 6.6.1", "in_general": "The crystal is relaxed with density functional theory in VASP, a plane-wave PAW code, using vdW-DF-cx, a nonlocal van der Waals functional, with spin. DFT starts from a learned potential's guess (PET-MAD or PET-OMat) where that lies near the starting structure, and from the starting structure too where the guess goes far. A few collinear magnetic orders are tried wherever a moment survives, and the relaxation keeps the starting symmetry unless such an order lowers it. All this is at 0 K, for perfectly ordered crystals, without zero-point energy, spin–orbit coupling or a Hubbard U. VASP gives the energies, forces and stresses, and our own optimiser moves the atoms and the cell, with the stress corrected for the finite cutoff.", "caveats": ["Spin–orbit coupling, which is left out, may narrow this gap. In our tests on 202 insulators with thallium, pooled over methods from PBE and r²SCAN to hybrids and G₀W₀, it took 0.15 eV off the gap in the median, and up to 1.0."]}, "values": {"volume_Å3_per_atom": 35.65, "density_g_per_cm3": 7.16, "formation_energy_eV_per_atom": -0.615, "band_gap_eV": 1.89, "least_direct_gap_eV": 1.89, "magnetic_order": "none"}, "structure": {"cell": {"a": 9.04, "c": 9.598}, "sites": [["Tl", "8g", 0.1459, 0.6459, 0.25], ["Cd", "2a", 0, 0, 0], ["I", "4e", 0, 0, 0.2962], ["I", "8h", 0.1413, 0.3142, 0]], "relaxed_in": "vdW-DF-cx", "starting_structure": "a measured one from the Crystallography Open Database", "before_relaxation": {"space_group": "P4/mnc", "cell": {"a": 9.229, "c": 9.605}, "sites": [["Tl", "8g", 0.1466, 0.6466, 0.25], ["Cd", "2a", 0, 0, 0], ["I", "4e", 0, 0, 0.289], ["I", "8h", 0.1411, 0.3157, 0]]}}, "measured": ["Measured at an unlisted temperature: a = 9.229 Å and c = 9.605 Å (Wang et al., Crystal Growth & Design, 2014; COD 4510234). The relaxed volume is 4.1% smaller. In the measured cell, the relaxed fractional coordinates put every atom within 0.07 Å of its measured place."], "notes_on_the_results": {"notes": ["Relaxed Tl₄CdI₆: space group P4/mnc, 22 atoms in the primitive cell, 35.65 Å³ per atom, 7.16 g/cm³", "Neighbours: Tl has 8 I at 3.43 to 3.84 Å and 1 Tl at 3.73 Å. Cd has 6 I (2 at 2.84 and 4 at 3.11 Å) [CdI₆ octahedron]. I1 has 1 Cd at 2.84 Å and 4 Tl at 3.49 Å. I2 has 1 Cd at 3.11 Å and 6 Tl (2 at 3.43, 2 at 3.55 and 2 at 3.84 Å).", "Formation energy: −0.615 eV per atom, from hcp Tl (space group P6_3/mmc), hcp Cd (space group P6_3/mmc) and solid I₂ (space group Cmce).", "Magnetism: no moments survive from a start with parallel spins.", "Band gap (vdW-DF-cx): 1.89 eV, direct, at Γ. Spin–orbit coupling, which is left out, may narrow this gap. In our tests on 202 insulators with thallium, pooled over methods from PBE and r²SCAN to hybrids and G₀W₀, it took 0.15 eV off the gap in the median, and up to 1.0."]}, "run_times": {"this_calculation": ["VASP, vdW-DF-cx single point (22 atoms, 8 k-points, spin-polarised, light settings): 2.2 min on 32 vCPUs (AMD EPYC).", "The learned potential PET-OMat, finite-difference Hessian to precondition DFT's relaxation, 2 runs (22 atoms): 10 s each on 4 vCPUs (Intel Xeon).", "VASP, vdW-DF-cx relaxation, 2 runs (22 atoms): 6.5 min (36 k-points, 3 steps) and 7.7 min (8 k-points, 6 steps) on 32 vCPUs (AMD EPYC).", "VASP, vdW-DF-cx single point with band energies (22 atoms, 3×3×3 k-mesh, bands at 57 k-points): 8.0 min on 32 vCPUs (AMD EPYC).", "Together these used 13 vCPU-hours."]}}